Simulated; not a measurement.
{"formula": "NiCu5Zn2", "space_group": "P4/mmm", "property": "relaxed structure and formation energy", "method": {"name": "r²SCAN", "program": "dft", "known_error": "On alloys and other crystals with few anions or none in our tests, it missed measured formation enthalpies by 0.05 eV per atom and volumes by 1.5% on average. Its competing phases and elements may have used any of our builds. Put on one zero, their energies agreed within 0.13 meV per atom in nine of ten, but about one magnetic run in fifty ended in another state."}, "notes": ["The hull is built from a list of measured and predicted phases of these elements, in the same method. Most of those were relaxed by a learned potential and then loosely by DFT, which in a few left the potential's cell as it was.", "In our tests the cohesive energies of 22 transition metals missed by 0.4 eV per atom on average, and a compound carries its elements' errors in proportion.", "The states at the Fermi level are averaged over about 0.1 eV.", "A label such as Cu1 counts that element's sites, in the structure's order.", "The formation energy is relative to ferromagnetic fcc Ni, fcc Cu and hcp Zn."], "caution": "Some of these results are doubtful; see the notes after them.", "structure": {"cell": {"a": 3.608, "c": 7.201}, "sites": [["Ni", "1a", 0, 0, 0], ["Cu", "1d", 0.5, 0.5, 0.5], ["Cu", "4i", 0, 0.5, 0.2481], ["Zn", "1b", 0, 0, 0.5], ["Zn", "1c", 0.5, 0.5, 0]], "relaxed_in": "r²SCAN", "before_relaxation": {"source": "a calculated one from the Open Quantum Materials Database", "space_group": "P4/mmm", "cell": {"a": 4.086, "c": 5.829}, "sites": [["Ni", "1a", 0, 0, 0], ["Cu", "1d", 0.5, 0.5, 0.5], ["Cu", "4i", 0, 0.5, 0.2478], ["Zn", "1b", 0, 0, 0.5], ["Zn", "1c", 0.5, 0.5, 0]]}}, "values": {"formation_energy_eV_per_atom": -0.078, "energy_above_hull_meV_per_atom": 23, "cohesive_energy_eV_per_atom": 3.46, "band_gap_eV": 0.0, "states_at_fermi_level_per_eV_per_atom": 0.37, "unenhanced_sommerfeld_coefficient_mJ_per_K2_per_mol_of_atoms": 0.87, "density_g_per_cm3": 8.98, "volume_Å3_per_atom": 11.72, "magnetic_order": "none", "dimensions_of_bonding": 3, "is_polar": false, "nearest_neighbours_Å": {"Cu–Zn": 2.54, "Ni–Cu": 2.54}, "neighbours": {"Ni": "8 Cu at 2.54 Å and 4 Zn at 2.55 Å [cuboctahedron]", "Cu1": "4 Zn at 2.55 Å and 8 Cu at 2.56 Å [cuboctahedron]", "Cu2": "2 Ni at 2.54 Å, 4 Zn (2 at 2.54 and 2 at 2.56 Å) and 6 Cu (4 at 2.55 and 2 at 2.56 Å) [cuboctahedron]", "Zn1": "12 Cu (4 at 2.55 and 8 at 2.56 Å) [cuboctahedron]", "Zn2": "8 Cu at 2.54 Å and 4 Ni at 2.55 Å [cuboctahedron]"}, "shortest_distances_of_other_pairs_Å": {"Ni–Ni": 3.61, "Zn–Zn": 3.61}, "lowest_mixture_of_other_formulas": [{"formula": "Cu3Zn", "space_group": "Pm-3m", "share_of_atoms": 0.5, "formation_energy_eV_per_atom": -0.076, "structure_is_by_analogy": true}, {"formula": "NiZn", "space_group": "P4/mmm", "share_of_atoms": 0.25, "formation_energy_eV_per_atom": -0.254, "structure_is_from": "the Materials Project"}, {"formula": "Cu", "share_of_atoms": 0.25}], "energy_above_that_mixture_meV_per_atom": 23}, "notes_on_the_results": {"notes": ["DFT reaches this structure both by itself and after a learned potential has taken the relaxation's first steps. No distortion of lower symmetry was looked for, except any that an order of spins or orbitals brings, so the crystal may be unstable against one.", "The crystal's relaxation moved far from the starting structure.", "Another structure of this formula, one from Alexandria in space group Pbam, lies 14 meV per atom below the crystal. That structure has a formation energy of −0.092 eV per atom and 11.7 Å³ per atom, and is listed with 16 atoms in its primitive cell. On its own mesh of k-points, that structure's gap is zero in r²SCAN.", "No lower state came from starting with parallel or opposed spins."]}, "run_times": {"relaxation_and_ground_state": ["The learned potential PET-OMat, first guess at the structure, which DFT may not use (8 atoms): 14 s on 4 vCPUs (AMD EPYC).", "r²SCAN single point, 12 runs: from 12 s (8 atoms, 96 k-points, spin-polarised) to 40 s (16 atoms, 196 k-points, spin-polarised, light settings) on 4 vCPUs (Intel Xeon), summing to 5.1 min.", "r²SCAN single point (16 atoms, 192 k-points, spin-polarised, light settings): 25 s on 16 vCPUs (Intel Xeon).", "r²SCAN relaxation, 3 runs (8 atoms): from 21 s (144 k-points, 6 steps) to 41 s (384 k-points, 7 steps) on 4 vCPUs (Intel Xeon), summing to 98 s.", "r²SCAN relaxation (8 atoms, 968 k-points, 4 steps): 11 s on 16 vCPUs (Intel Xeon).", "r²SCAN single point with band energies (8 atoms, 486 k-points, bands at 234 k-points): 35 s on 4 vCPUs (Intel Xeon).", "Together these used 40 vCPU-minutes."]}}